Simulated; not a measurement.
{"formula": "Y2PtS", "space_group": "Cmcm", "property": "surface energy and work function", "of": {"face": "(0 0 1)", "termination": "Y2PtS, with Y2PtS at 2.05 Å beneath it as cut"}, "method": {"name": "r²SCAN on a slab", "program": "dft", "known_error": "In our r²SCAN tests, work functions were 0.2 eV too low on average and up to 0.7 (37 faces of 16 crystals), and five elements' mean surface energies within 21% of measurement; compounds' are untested."}, "notes": ["The surface stress is rough: in our test on one face of a metal, it went from 0.8 to 1.9 N/m with the mesh and the thickness.", "The cut breaks 9.3 Y–Pt (2.83 Å), 9.3 Y–S (2.81 Å), 2.3 Pt–Pt (3.00 Å) and 2.3 Y–Y (3.63 Å) bonds per nm², for the two new faces together.", "The slab is bare and stoichiometric. A learned potential (PET-OMat) chose its cut and starting positions, from which r²SCAN relaxed it. A reconstruction may have been missed, and no other thickness was tried.", "The values leave out spin–orbit coupling."], "structure": {"cell": {"a": 3.834, "b": 22.429, "c": 4.091}, "sites": [["Y", "4c", 0, 0.0669, 0.25], ["Y", "4c", 0, 0.317, 0.25], ["Pt", "4c", 0, 0.4511, 0.25], ["S", "4c", 0, 0.1929, 0.25]], "relaxed_in": "r²SCAN", "starting_structure": "a calculated one from the Alexandria database", "slab": {"atoms": 24, "thickness_A": 12.3, "surface_cell": {"a": 3.83, "b": 11.38, "gamma": 99.7}}}, "values": {"surface_energy_J_per_m2": 1.33, "work_function_eV": 3.27, "tensile_surface_stress_averaged_over_directions_N_per_m": 1.8, "outer_atoms_move_out_from_slab_middle_A": {"Y": {"least": -0.19, "greatest": 0.03}, "Pt": 0.01, "S": -0.03}}, "ground_state": {"method": "r²SCAN", "program": "dft", "energy_above_hull_meV_per_atom": 4, "magnetic_order": "none"}, "run_times": {"this_property": ["The learned potential PET-OMat, first guess at the structure, which DFT may not use (8 atoms): 6 s on 4 vCPUs (AMD EPYC).", "The learned potential PET-OMat, screening and relaxations of candidate slabs, 3 runs (at most 112 atoms): from 19 s (1 face) to 2.0 min (14 faces) on 16 vCPUs, summing to 2.9 min.", "r²SCAN relaxation in a fixed cell, 4 runs (cell with vacuum): from 8 s (8 atoms, 90 k-points, 5 steps) to 59 s (24 atoms, 30 k-points, 6 steps) on 16 vCPUs, summing to 2.5 min.", "r²SCAN single point (8 atoms, 210 k-points, cell with vacuum): 33 s on 4 vCPUs (Intel Xeon).", "r²SCAN single point, 6 runs: from 16 s (8 atoms, 1,200 k-points) to 45 s (24 atoms, 75 k-points, cell with vacuum) on 16 vCPUs (AMD EPYC), summing to 2.8 min.", "Together these used 2.2 vCPU-hours.", "These runs were for 4 cuts of its faces together."]}}